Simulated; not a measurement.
{"material": "amorphous SiO₂/largely crystalline HfO₂ with an oxide layer of 75% Ca and 25% La", "family": "dipole layers between amorphous silica and largely crystalline hafnia", "design": {"dopant": "La", "codopant": "Ca", "share": 75}, "added_cations_1e14_per_cm2": {"Ca": 5.44, "La": 1.81}, "method": "Learned potentials made this structure. NEP89 quenched the two films, and PET-MAD relaxed them, and then, with every mass set to 25 u, melted the middle of the stack at 5000 K, held it at 3200 K for 4.5 ps, cooled it to 1400 K in 9 ps and then to 100 K, and relaxed it. r²SCAN at 500 eV (PAW, Γ point, dipole correction) then relaxed it for up to 12 steps, towards 0.12 eV/Å. Atoms tagged 0 stayed where the potentials put them, and those tagged 2 moved as one body. The undoped stacks' and crystalline oxides' values were calculated beforehand in the DFT code, with the same PAW files. A threshold shift is the vacuum step of a blank, which is the same stack with a layer of HfO₂, less this stack's.", "check_against_measurements": "This method missed its check: for six elements, differences between mean shifts were 0.32 V off, where 0.25 was allowed and predicting no change gives 0.44. That supports a large change's direction, and not its size. The other quantities are unchecked. No measured shift was compared for Ca.", "limits": "There is no silicon channel, gate metal or fixed charge, and the layer was put at the interface by hand. The potentials have no explicit long-range electrostatics. PET-MAD's energies favour large dipoles more than r²SCAN's do, so it probably exaggerates differences between layers. The slab's free faces can set its gap. The melt's height is fixed by an assumed volume for each oxide, which the added thickness mostly repeats.", "note": "This is one small glass. Its step scatters from glass to glass by 0.6 to 1.2 V, depending on the layer, so only the mean of many is a prediction. A state's shares are as the DFT code divides it among the atoms, and another division would give other shares.", "zero_of_the_shifts": "The blank only adds HfO₂ to HfO₂, which should shift nothing, yet its vacuum step lies 0.26 ± 0.05 V from that of the stack with no layer, for an unknown cause. So the zero of these shifts is unsure by about that much, and those from the blank were mostly more negative than the measured ones.", "threshold_shift_of_all_cells_V": {"mean": -0.811, "standard_error": 0.077, "cells": 128, "mean_from_the_stack_with_no_layer": -0.547}, "r2SCAN": {"vacuum_step_hafnia_less_silica_eV": -0.356, "slab_gap_eV": 4.044, "highest_filled_state_shares": {"O": 0.94, "Si": 0.0, "Hf": 0.04, "Ca": 0.01, "La": 0.0}, "lowest_empty_state_shares": {"O": 0.65, "Si": 0.14, "Hf": 0.04, "Ca": 0.08, "La": 0.1}, "threshold_shift_V": -1.346, "largest_force_left_eV_per_angstrom": 0.109, "dopants": {"Ca": {"effective_coordination_number": 5.45, "oxygen_bond_angstrom": 2.332, "share_of_its_oxygens_on_Si": 0.27, "share_of_its_oxygens_on_Hf": 0.73}, "La": {"effective_coordination_number": 3.91, "oxygen_bond_angstrom": 2.331, "share_of_its_oxygens_on_Si": 0.25, "share_of_its_oxygens_on_Hf": 0.75}}, "Si_O_Si_bridges": 44, "oxygens_on_one_Si": 8, "O_O_bonds": 0}, "structure_from_the_learned_potentials": {"cell_angstrom": [10.5, 10.5, 29.0], "elements": "O O O O O Si Si Si Si O Si Si O O O O O O O O Si Si O O Si Si O O O O Si O O Si Si O O Si O O Si Si Si Si O Si O O O O O O Si Si O O O Si O O O O O Si O O O O O Si O O Hf O Hf Hf Hf Hf O O O O O O O O O O O Hf O O O O O O O O O O O O O O Hf Hf Hf O O O O O Hf Hf Hf O O O O O Hf Hf Hf Hf Hf Hf O Hf O Hf Hf O O O O O Hf Hf O O Hf O O O O Ca La Ca O Ca O O La O O Ca O O O Ca Ca", "tags": "01101001111001001110010101100011110000111111101110000111000000000011100122111121112121122122212112121221121221212121121212212222112211112122211211111111111111111", "positions_angstrom": [[1.5, 6.109, 8.722], [0.096, 1.695, 11.781], [10.077, 9.72, 12.081], [9.453, 1.032, 5.395], [7.304, 4.859, 15.172], [4.208, 8.184, 6.4], [9.647, 2.476, 6.19], [6.47, 6.092, 14.536], [0.386, 8.328, 11.724], [3.767, 9.418, 10.623], [7.469, 3.788, 9.575], [3.072, 6.487, 8.588], [7.533, 4.379, 8.091], [9.616, 4.729, 12.421], [8.498, 3.562, 5.776], [2.8, 2.696, 7.714], [2.036, 1.486, 9.898], [0.97, 3.854, 10.625], [4.289, 7.783, 12.735], [9.347, 2.106, 7.753], [7.524, 4.675, 6.504], [9.988, 4.479, 10.901], [7.769, 8.031, 7.833], [2.441, 2.358, 12.286], [6.704, 9.218, 7.863], [0.129, 6.866, 9.083], [6.268, 5.552, 12.958], [3.265, 4.152, 5.629], [8.193, 6.123, 6.12], [9.105, 8.671, 5.593], [1.418, 2.369, 11.088], [4.425, 2.349, 13.783], [9.315, 0.405, 9.835], [6.792, 1.692, 11.332], [9.963, 10.041, 5.906], [0.976, 9.902, 5.387], [5.645, 8.907, 6.678], [2.952, 1.328, 8.578], [5.669, 0.551, 11.241], [2.579, 4.37, 13.99], [5.859, 4.387, 11.928], [3.46, 8.006, 11.393], [9.535, 0.554, 11.386], [3.416, 3.374, 13.07], [9.727, 5.834, 9.976], [2.338, 2.895, 6.157], [6.548, 2.957, 12.301], [3.483, 6.862, 10.169], [6.613, 4.843, 10.527], [3.351, 7.867, 7.753], [0.69, 3.065, 6.025], [9.98, 10.101, 7.528], [4.397, 5.188, 6.268], [4.977, 10.238, 10.011], [6.007, 9.183, 9.334], [10.122, 3.672, 15.649], [5.934, 4.643, 6.064], [2.359, 10.478, 6.002], [3.961, 5.355, 7.836], [3.424, 9.337, 5.58], [2.252, 0.192, 7.634], [2.692, 1.472, 5.407], [4.458, 0.77, 8.842], [8.807, 7.499, 6.726], [10.143, 7.243, 7.59], [4.354, 6.725, 5.653], [0.193, 8.135, 10.095], [8.919, 3.484, 10.2], [6.816, 2.307, 9.802], [9.003, 0.622, 8.31], [7.481, 0.161, 7.88], [1.959, 8.347, 11.988], [3.981, 5.03, 23.185], [5.131, 3.279, 23.609], [8.185, 8.717, 19.451], [5.713, 3.436, 18.093], [0.781, 6.766, 17.513], [0.397, 10.132, 17.982], [10.381, 3.289, 23.613], [6.91, 10.253, 19.949], [1.654, 6.759, 19.725], [1.7, 3.335, 20.003], [2.689, 3.287, 23.56], [1.995, 6.793, 15.764], [5.452, 5.031, 21.796], [9.341, 3.12, 20.016], [9.786, 8.247, 18.242], [5.451, 8.532, 21.793], [10.378, 10.288, 23.608], [5.505, 1.595, 15.214], [7.936, 10.286, 23.559], [7.978, 8.536, 21.602], [5.452, 1.534, 21.791], [9.249, 0.13, 19.057], [2.686, 10.284, 23.556], [1.455, 10.175, 19.952], [1.838, 4.987, 17.785], [2.73, 1.539, 21.601], [4.257, 6.839, 19.924], [2.729, 8.538, 21.596], [5.105, 6.363, 15.351], [5.128, 10.283, 23.606], [5.126, 6.781, 23.608], [9.803, 6.482, 16.028], [5.648, 6.803, 18.445], [1.317, 10.289, 22.083], [2.75, 1.461, 19.509], [7.98, 5.035, 21.604], [10.377, 6.785, 23.609], [7.059, 8.359, 17.814], [7.935, 6.789, 23.559], [4.322, 8.136, 17.719], [6.57, 3.283, 22.084], [7.978, 1.657, 19.4], [1.32, 3.289, 22.085], [3.931, 10.343, 19.368], [7.156, 6.843, 19.948], [7.981, 1.538, 21.603], [7.431, 1.432, 14.93], [7.938, 3.286, 23.56], [2.96, 5.016, 19.476], [3.979, 8.532, 23.182], [9.229, 8.536, 23.187], [8.317, 4.756, 19.581], [6.566, 6.782, 22.084], [9.232, 5.035, 23.188], [2.685, 6.788, 23.552], [3.984, 1.532, 23.184], [9.747, 5.435, 18.361], [8.719, 4.78, 16.536], [6.568, 10.284, 22.083], [0.201, 8.538, 21.797], [4.478, 5.185, 18.044], [6.728, 3.377, 19.965], [1.766, 8.635, 17.742], [4.874, 3.085, 16.332], [9.233, 1.538, 23.188], [3.005, 8.499, 19.413], [0.202, 1.541, 21.797], [2.73, 5.033, 21.599], [1.315, 6.787, 22.08], [1.507, 1.362, 17.909], [4.816, 10.326, 15.68], [0.201, 5.037, 21.795], [10.234, 7.281, 12.715], [3.388, 4.879, 16.031], [3.75, 8.234, 15.09], [0.32, 3.283, 18.225], [4.062, 2.995, 19.181], [8.205, 6.648, 12.216], [8.419, 3.127, 17.751], [10.007, 10.378, 16.167], [9.525, 1.671, 14.746], [8.118, 1.006, 12.012], [6.446, 1.557, 17.977], [8.613, 8.425, 16.008], [7.398, 7.393, 14.316], [7.002, 5.2, 17.933], [4.272, 4.192, 11.902], [0.584, 5.615, 14.15], [5.526, 10.076, 17.888]]}, "structure_after_r2SCAN": {"cell_angstrom": [10.5, 10.5, 29.0], "elements": "O O O O O Si Si Si Si O Si Si O O O O O O O O Si Si O O Si Si O O O O Si O O Si Si O O Si O O Si Si Si Si O Si O O O O O O Si Si O O O Si O O O O O Si O O O O O Si O O Hf O Hf Hf Hf Hf O O O O O O O O O O O Hf O O O O O O O O O O O O O O Hf Hf Hf O O O O O Hf Hf Hf O O O O O Hf Hf Hf Hf Hf Hf O Hf O Hf Hf O O O O O Hf Hf O O Hf O O O O Ca La Ca O Ca O O La O O Ca O O O Ca Ca", "tags": "01101001111001001110010101100011110000111111101110000111000000000011100122111121112121122122212112121221121221212121121212212222112211112122211211111111111111111", "positions_angstrom": [[1.5, 6.109, 8.722], [0.061, 1.79, 11.741], [10.307, 9.794, 12.058], [9.453, 1.032, 5.395], [7.538, 4.788, 15.021], [4.208, 8.184, 6.4], [9.647, 2.476, 6.19], [6.648, 6.021, 14.476], [0.468, 8.323, 11.716], [3.737, 9.4, 10.603], [7.542, 3.739, 9.555], [3.072, 6.487, 8.588], [7.533, 4.379, 8.091], [9.667, 4.754, 12.358], [8.498, 3.562, 5.776], [2.8, 2.696, 7.714], [1.991, 1.488, 9.858], [1.048, 3.899, 10.615], [4.44, 7.764, 12.66], [9.347, 2.106, 7.753], [7.524, 4.675, 6.504], [10.044, 4.492, 10.85], [7.769, 8.031, 7.833], [2.473, 2.267, 12.229], [6.704, 9.218, 7.863], [0.148, 6.891, 9.08], [6.304, 5.488, 12.925], [3.265, 4.152, 5.629], [8.193, 6.123, 6.12], [9.105, 8.671, 5.593], [1.427, 2.386, 11.062], [4.518, 2.166, 13.651], [9.394, 0.381, 9.81], [6.845, 1.624, 11.314], [9.963, 10.041, 5.906], [0.976, 9.902, 5.387], [5.645, 8.907, 6.678], [2.952, 1.328, 8.578], [5.658, 0.544, 11.228], [2.766, 4.285, 13.87], [5.96, 4.311, 11.898], [3.534, 7.96, 11.375], [9.607, 0.551, 11.36], [3.537, 3.23, 12.965], [9.738, 5.861, 9.955], [2.338, 2.895, 6.157], [6.7, 2.904, 12.289], [3.537, 6.829, 10.144], [6.709, 4.792, 10.511], [3.351, 7.867, 7.753], [0.69, 3.065, 6.025], [9.98, 10.101, 7.528], [4.397, 5.188, 6.268], [4.954, 10.227, 10.012], [5.987, 9.184, 9.318], [10.402, 3.644, 15.399], [5.934, 4.643, 6.064], [2.359, 10.478, 6.002], [3.961, 5.355, 7.836], [3.424, 9.337, 5.58], [2.252, 0.192, 7.634], [2.692, 1.472, 5.407], [4.458, 0.77, 8.842], [8.807, 7.499, 6.726], [10.143, 7.243, 7.59], [4.354, 6.725, 5.653], [0.261, 8.159, 10.08], [9.021, 3.476, 10.118], [6.914, 2.247, 9.785], [9.003, 0.622, 8.31], [7.481, 0.161, 7.88], [2.034, 8.182, 12.01], [4.321, 4.907, 22.982], [5.471, 3.156, 23.407], [8.496, 8.595, 19.251], [5.989, 3.307, 17.905], [1.051, 6.652, 17.356], [0.729, 10.005, 17.811], [10.721, 3.165, 23.411], [7.234, 10.135, 19.739], [1.971, 6.65, 19.531], [2.014, 3.212, 19.802], [3.029, 3.163, 23.358], [2.202, 6.663, 15.606], [5.792, 4.907, 21.593], [9.653, 3.001, 19.79], [10.122, 8.125, 18.095], [5.791, 8.408, 21.59], [10.718, 10.164, 23.406], [5.682, 1.464, 15.063], [8.276, 10.163, 23.356], [8.318, 8.412, 21.399], [5.792, 1.41, 21.588], [9.558, 0.003, 18.832], [3.026, 10.16, 23.353], [1.769, 10.051, 19.744], [2.128, 4.873, 17.609], [3.07, 1.415, 21.398], [4.588, 6.733, 19.724], [3.069, 8.414, 21.394], [5.333, 6.303, 15.356], [5.468, 10.159, 23.403], [5.466, 6.657, 23.406], [10.036, 6.404, 15.866], [5.953, 6.673, 18.228], [1.657, 10.165, 21.88], [3.059, 1.334, 19.315], [8.32, 4.911, 21.401], [10.717, 6.661, 23.407], [7.384, 8.228, 17.606], [8.275, 6.666, 23.356], [4.634, 8.04, 17.549], [6.91, 3.159, 21.881], [8.303, 1.535, 19.174], [1.66, 3.166, 21.882], [4.247, 10.226, 19.185], [7.467, 6.717, 19.736], [8.321, 1.414, 21.4], [7.588, 1.168, 14.765], [8.278, 3.163, 23.358], [3.261, 4.89, 19.287], [4.319, 8.408, 22.979], [9.569, 8.412, 22.984], [8.62, 4.638, 19.401], [6.906, 6.659, 21.882], [9.572, 4.911, 22.985], [3.025, 6.664, 23.349], [4.324, 1.409, 22.982], [10.038, 5.311, 18.168], [8.992, 4.691, 16.348], [6.908, 10.16, 21.881], [0.541, 8.414, 21.594], [4.771, 5.055, 17.879], [7.056, 3.246, 19.748], [2.097, 8.519, 17.519], [5.153, 3.02, 16.129], [9.573, 1.414, 22.985], [3.331, 8.38, 19.221], [0.542, 1.418, 21.594], [3.07, 4.909, 21.396], [1.655, 6.663, 21.878], [1.811, 1.242, 17.708], [4.934, 10.268, 15.622], [0.541, 4.913, 21.592], [10.233, 7.326, 12.696], [3.63, 4.77, 15.875], [3.897, 8.188, 15.073], [0.636, 3.173, 18.021], [4.368, 2.856, 18.993], [8.26, 6.598, 12.139], [8.799, 2.934, 17.467], [10.332, 10.229, 15.986], [9.698, 1.566, 14.747], [8.136, 0.846, 11.939], [6.751, 1.45, 17.754], [8.886, 8.345, 15.776], [7.547, 7.328, 14.209], [7.31, 5.037, 17.748], [4.393, 4.017, 11.772], [0.768, 5.549, 14.012], [5.86, 9.96, 17.73]]}, "run_times": ["melt and quench of 2 cells with the learned potential PET-MAD, 64 runs (161 atoms): 1,942 to 5,912 s each on 4 vCPUs (AMD EPYC, Intel Xeon).", "r²SCAN relaxation, 128 runs (161 atoms): 113 to 760 s each on 16 vCPUs (AMD EPYC, Intel Xeon).", "HSE06 single point, 4 runs (161 atoms): 579 to 783 s each on 16 vCPUs (AMD EPYC, Intel Xeon)."]}